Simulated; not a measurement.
{"formula": "CaBi2F12", "space_group": "P-1", "property": "lattice thermal conductivity", "of": {"temperature_K": 600}, "method": {"name": "the phonons' Boltzmann equation with three-phonon, four-phonon and isotope scattering, and wave-like tunnelling between branches, on forces from r²SCAN+rVV10", "program": "The DFT code, phono3py 4.13 and FourPhonon 1.3, with our own scripts for the force constants", "known_error": "In our tests near 300 K, some in PBEsol, crystals that were too anharmonic for this method or had imaginary modes came out at 0.3 to 4 times the measured value."}, "notes": ["The crystal is taken as perfectly ordered, and any mixing of its elements on one kind of site, as in a solid solution, would usually lower the conductivity, and greatly if their masses differ widely.", "An element's sites are numbered in the order in which the structure lists them.", "Wavevectors q are in the reciprocal axes of the conventional cell.", "The vibrations are calculated without spin–orbit coupling, which can shift them with such heavy atoms.", "The remaining notes are on the crystal's structure and ground state.", "The gap of a halide in r²SCAN+rVV10 is typically 25 to 35% too narrow, by our tests."], "caution": "Some of these results are doubtful; see the notes after them.", "structure": {"cell": {"a": 5.082, "b": 5.732, "c": 8.792, "alpha": 104.57, "beta": 91.19, "gamma": 115.88}, "sites": [["Ca", "1a", 0, 0, 0], ["Bi", "2i", 0.2259, 0.4734, 0.7163], ["F", "2i", 0.1864, 0.7316, 0.6163], ["F", "2i", 0.1999, 0.7559, 0.2877], ["F", "2i", 0.2156, 0.7254, 0.9275], ["F", "2i", 0.2892, 0.2653, 0.8595], ["F", "2i", 0.2976, 0.2461, 0.531], ["F", "2i", 0.3304, 0.2846, 0.2187]], "relaxed_in": "r²SCAN+rVV10", "starting_structure": "a guess, made by putting other elements into another crystal's structure, and relaxing or resizing it with learned potentials"}, "values": {"conductivity_W_per_m_K": null}, "ground_state": {"method": "r²SCAN+rVV10", "program": "dft", "energy_above_hull_meV_per_atom": 0, "magnetic_order": "none"}, "notes_on_the_results": {"notes": ["The conductivity isn't settled, since at 600 K the calculated widths of its phonons are on average 27.4% of their frequencies, counting none as over 100%, and we trust this perturbation theory only up to 8%. Without four-phonon scattering, whose calculated rates are unsure once they are so high, the mean width would be 13.5%. The fitted force constants give no imaginary phonon.", "Much of the heat would pass by tunnelling between modes, which this method overestimates in a crystal of weakly bound layers, chains or molecules. The solution itself came to 0.71 W/(m K), as a mean over directions. That and the figures below may be far off, and count as no values. In our tests, crystals that were too anharmonic mostly came out at 0.4 to 0.9 times their measured conductivities, but CuI at 4 times. The force constants were fitted to the forces in 142 randomly displaced supercells, with Born charges found by perturbation theory with r²SCAN.", "By direction, the solution came to 0.69 W/(m K) along a, 0.67 along b and 0.75 along c, and its principal values are 0.66, 0.71 and 0.75. The lowest lies 23° from b. The lowest isn't settled, since much of it is tunnelling between modes, which this method overestimates across weakly bound layers or chains.", "The heat capacity is 2.69 MJ/(m³ K). In displacements as large as classical thermal motion's, the cubic forces are 28% of the harmonic ones. The strongest bonds set that figure, which says little of a loosely held atom. Over all the modes, most of which carry little heat, the phonons' widths are on average 27.4% of their frequencies, and would be 13.5% without four-phonon scattering. Four-phonon collisions make 42% of the scattering of those that carry the heat.", "Half of the heat is carried by phonons below 35 cm⁻¹, and nine tenths below 307, in a spectrum that reaches 612 and whose widest gap runs from 336 to 461. Half is carried by free paths of over 0.45 nm, in modes that hold 2.6% of the heat capacity. Half is carried by phonons that are faster than 1.3 km/s, and half by those that live longer than 0.45 ps. These medians follow whichever modes still carry the heat, so more scattering can raise them.", "By frequency, in steps of 100 cm⁻¹ from zero, the shares of the heat are 66, 16, 7, 2, 2 and 6%. By branch, counted from the lowest at each wavevector, the first 6 carry 16, 20, 18, 3, 2 and 2%, and the other 39 together 39%.", "These are the 8 modes with the largest shares of the heat on this mesh of 495 wavevectors, each with its number of equivalent wavevectors, its frequency, speed and lifetime, and their joint share: branch 3 at q = (0, 0, 1/5), ×2, 21 cm⁻¹, 2.5 km/s, 2.7 ps, 2.1%; branch 3 at q = (0, 1/9, 0), ×2, 19 cm⁻¹, 2.5 km/s, 2.9 ps, 2.0%; branch 2 at q = (1/11, −1/9, 0), ×2, 10 cm⁻¹, 1.6 km/s, 5.8 ps, 1.5%; branch 3 at q = (1/11, 0, 0), ×2, 16 cm⁻¹, 2.4 km/s, 2.4 ps, 1.4%; branch 3 at q = (1/11, −1/9, 0), ×2, 19 cm⁻¹, 2.6 km/s, 1.8 ps, 1.3%; branch 2 at q = (1/11, 0, 0), ×2, 10 cm⁻¹, 1.9 km/s, 3.6 ps, 1.3%; branch 1 at q = (1/11, 0, 0), ×2, 9 cm⁻¹, 1.5 km/s, 4.7 ps, 1.1%; branch 2 at q = (0, 0, 1/5), ×2, 13 cm⁻¹, 1.7 km/s, 2.8 ps, 1.1%. The modes nearest Γ also stand for the longer waves that the mesh misses, so their shares, and those of the lowest frequencies, depend on the mesh. The four-phonon rates are sampled at random, so the lifetime and share of a mode that is scattered mostly that way can be far off.", "It would be 17% higher without four-phonon scattering, the same with one isotope of each element, and the same by relaxation times. Tunnelling between modes gives 83% of it, or 0.59 W/(m K), which is left out of the shares of the heat above. In grains of 100 nm, whose walls scatter every phonon, it is 0.71 W/(m K), or 100% as much. That includes 0.59 W/(m K) of tunnelling, which was calculated again with the walls' scattering added to the modes' widths. Of the heat in those grains, tunnelling aside, half is carried below 36 cm⁻¹ and nine tenths below 309, and the lowest three branches carry 54%. Tunnelling isn't calculated again for the mean values without four-phonon scattering and with one isotope of each element, but is held at 0.59 W/(m K).", "By the fitted force constants, the lowest optical mode at Γ is 55 cm⁻¹, with 62% of its kinetic energy on Bi and 38% on F (11% on F2); and the lowest mode of the waves that double the cell, at q = (0, 1/2, 1/2), is 12 cm⁻¹, moving the atoms mostly along a, with 63% of its kinetic energy on Bi and 29% on F. Under 40 cm⁻¹ the fit can be off by tens of cm⁻¹, and can hide a weak instability. A mode can be low because its atoms are heavy, so these shares needn't show which atom is held most loosely.", "At 600 K its phonons are strongly damped. Heat then also shifts their frequencies, which is left out, and can change the value by a third or more.", "In its harmonic spectrum, by frozen waves, a mode at Γ or on the zone's boundary is too soft, beside the calculation's noise, to be sure of its frequency or that it's real."]}, "run_times": {"this_property": ["Drawing of randomly displaced supercells: 3 s on 4 vCPUs (AMD EPYC).", "r²SCAN+rVV10 single point, 146 runs: from 5 s (60 atoms, 6 k-points) to 18 s (75 atoms, 2×2×2 k-mesh) on 16 vCPUs (AMD EPYC), summing to 25 min.", "r²SCAN DFPT permittivity and Born charges with their ground state (15 atoms, 48 k-points, further k-points of its own for the field's response): 26 s on 16 vCPUs (AMD EPYC).", "phono3py and FourPhonon, phonon Boltzmann transport with three-phonon scattering and randomly sampled four-phonon processes, after a fit of force constants to given forces (15 atoms, 495 three-phonon q-points): 11 min on 16 vCPUs (AMD EPYC).", "Together these used 9.8 vCPU-hours."]}}